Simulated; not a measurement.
{"material": "amorphous SiO₂/largely crystalline HfO₂ with an oxide layer of 75% Sm and 25% Ti", "family": "dipole layers between amorphous silica and largely crystalline hafnia", "design": {"dopant": "Ti", "codopant": "Sm", "share": 75}, "added_cations_1e14_per_cm2": {"Sm": 5.44, "Ti": 1.81}, "method": "Learned potentials made this structure. NEP89 quenched the two films, and PET-MAD relaxed them, and then, with every mass set to 25 u, melted the middle of the stack at 5000 K, held it at 3200 K for 4.5 ps, cooled it to 1400 K in 9 ps and then to 100 K, and relaxed it. r²SCAN in our DFT code at 500 eV (PAW, Γ point, dipole correction) then relaxed it for up to 12 steps, towards 0.12 eV/Å. Atoms tagged 0 stayed where the potentials put them, and those tagged 2 moved as one body. The undoped stacks' and crystalline oxides' values were calculated beforehand in our DFT code, with the same PAW files. A threshold shift is the vacuum step of a blank, which is the same stack with a layer of HfO₂, less this stack's. The learned potential is poor for open 4f shells, so it melted Y in place of Sm, and only the DFT relaxation tells the two apart. There Sm is trivalent, with its 4f electrons held in the core, so their levels are left out of the gap.", "check_against_measurements": "This method missed its check: for six elements, differences between mean shifts were 0.32 V off, where 0.25 was allowed and predicting no change gives 0.44. That supports a large change's direction, and not its size. The other quantities are unchecked. No measured shift was compared for Sm. Measured with Ti alone, in other stacks: about +0.25 V for 1 nm of its oxide (Maeng et al., Applied Physics Letters 96, 082905, 2010).", "limits": "There is no silicon channel, gate metal or fixed charge, and the layer was put at the interface by hand. The potentials have no explicit long-range electrostatics. PET-MAD's energies favour large dipoles more than r²SCAN's do, so it probably exaggerates differences between layers. The slab's free faces can set its gap. The melt's height is fixed by an assumed volume for each oxide, which the added thickness mostly repeats.", "note": "This is one small glass. Its step scatters from glass to glass by 0.6 to 1.2 V, depending on the layer, so only the mean of many is a prediction. A state's shares are as our DFT code divides it among the atoms, and another division would give other shares.", "caution": "Some of these results are doubtful; see the notes after them.", "zero_of_the_shifts": "The blank only adds HfO₂ to HfO₂, which should shift nothing, yet its vacuum step lies 0.26 ± 0.05 V from that of the stack with no layer, for an unknown cause. So the zero of these shifts is unsure by about that much, and those from the blank were mostly more negative than the measured ones.", "threshold_shift_of_all_cells_V": {"mean": -0.375, "standard_error": 0.073, "cells": 128, "mean_from_the_stack_with_no_layer": -0.11}, "r2SCAN": {"vacuum_step_hafnia_less_silica_eV": -1.895, "slab_gap_eV": 3.893, "highest_filled_state_shares": {"O": 0.95, "Si": 0.03, "Hf": 0.0, "Sm": 0.02, "Ti": 0.0}, "lowest_empty_state_shares": {"O": 0.39, "Si": 0.0, "Hf": 0.57, "Sm": 0.01, "Ti": 0.02}, "threshold_shift_V": 0.749, "largest_force_left_eV_per_angstrom": 0.12, "dopants": {"Sm": {"effective_coordination_number": 4.92, "oxygen_bond_angstrom": 2.303, "share_of_its_oxygens_on_Si": 0.52, "share_of_its_oxygens_on_Hf": 0.43}, "Ti": {"effective_coordination_number": 3.82, "oxygen_bond_angstrom": 1.829, "share_of_its_oxygens_on_Si": 0.25, "share_of_its_oxygens_on_Hf": 0.38}}, "Si_O_Si_bridges": 42, "oxygens_on_one_Si": 13, "O_O_bonds": 0}, "structure_from_the_learned_potentials": {"cell_angstrom": [10.5, 10.5, 29.0], "elements": "O O O O O O O O O Si O O Si Si O Si Si Si O O O O O O O Si O O O O O Si O O O O O O O O O O Si Si Si O Si O O O Si O O O Si Si O O Si Si Si O Si O Si Si O O Si O Si Si O Hf O O Hf Hf Hf O O Hf Hf O O O O Hf O O O O Hf Hf Hf Hf Hf O O O O Hf Hf O O O Hf O Hf O O O Hf Hf O O Hf O O Hf O Hf O O O Hf Hf O O O O O O Hf O O O O O O O O O O O O Sm Ti O O Sm O O O O O O Ti O Sm Sm O Sm Sm O", "tags": "011011101101010001010010001001110010000111001101111111010001000001001111211122121221111211221111112221122222122211212222221212211111221222121111111111111111111111111", "positions_angstrom": [[2.528, 2.356, 7.76], [3.245, 8.857, 10.648], [9.053, 0.506, 10.561], [9.384, 2.866, 5.488], [2.434, 3.304, 12.077], [8.789, 3.007, 11.609], [4.05, 6.779, 13.217], [5.701, 1.542, 8.146], [4.115, 2.102, 10.283], [1.892, 8.151, 9.909], [9.777, 0.232, 5.757], [1.52, 6.918, 10.833], [1.121, 2.605, 8.534], [8.031, 1.623, 11.216], [4.651, 5.591, 5.218], [5.046, 5.304, 8.372], [5.757, 1.38, 6.533], [9.763, 9.674, 9.811], [10.267, 6.33, 7.573], [7.277, 1.143, 12.608], [6.161, 8.542, 7.875], [0.676, 4.146, 8.378], [3.113, 9.166, 13.446], [8.3, 8.687, 6.206], [2.06, 7.514, 8.358], [2.782, 2.344, 6.142], [0.001, 4.68, 12.366], [6.246, 7.569, 5.432], [6.214, 5.723, 7.34], [0.885, 9.467, 9.905], [2.627, 0.675, 11.843], [9.196, 4.606, 11.424], [2.756, 3.814, 5.454], [6.211, 10.37, 6.058], [6.793, 2.004, 10.286], [10.495, 1.789, 7.693], [9.468, 9.701, 8.212], [2.093, 6.323, 6.049], [4.251, 1.66, 5.92], [6.44, 8.114, 10.821], [1.396, 2.104, 10.031], [7.698, 6.81, 9.389], [6.706, 8.83, 6.378], [8.045, 3.649, 6.074], [3.445, 9.807, 11.944], [3.471, 9.919, 16.077], [3.29, 5.213, 6.036], [1.952, 4.607, 14.426], [9.235, 8.357, 10.546], [4.935, 6.63, 9.292], [3.454, 3.314, 17.581], [5.504, 4.017, 9.223], [6.515, 10.054, 14.393], [8.084, 7.98, 12.691], [1.117, 7.121, 7.087], [5.893, 0.563, 13.265], [1.428, 1.684, 5.493], [7.371, 4.934, 5.246], [9.78, 4.975, 8.339], [2.677, 2.104, 11.059], [6.162, 5.963, 5.735], [6.855, 2.518, 6.097], [9.676, 9.382, 6.641], [8.59, 4.231, 7.514], [10.389, 1.69, 6.061], [6.286, 7.574, 9.219], [3.717, 4.89, 7.566], [0.492, 8.458, 6.396], [2.962, 7.649, 14.103], [9.462, 4.922, 9.885], [5.478, 2.422, 9.473], [8.036, 7.361, 11.046], [3.457, 9.1, 23.782], [0.056, 4.216, 18.468], [8.774, 5.44, 18.181], [6.998, 5.502, 20.138], [1.708, 2.699, 23.352], [1.708, 7.948, 23.35], [7.003, 4.299, 18.45], [6.96, 6.659, 23.718], [3.509, 5.686, 20.158], [3.457, 5.284, 22.252], [5.208, 7.947, 23.35], [0.076, 7.944, 19.299], [0.224, 4.177, 16.428], [3.467, 0.543, 19.892], [6.948, 8.012, 19.986], [10.462, 0.034, 22.251], [1.488, 5.68, 18.085], [10.481, 2.645, 19.746], [10.456, 3.85, 23.776], [5.207, 9.414, 21.962], [1.488, 1.221, 19.57], [5.351, 1.604, 19.675], [5.118, 6.914, 19.603], [10.328, 8.966, 17.449], [1.673, 5.813, 15.974], [3.43, 4.679, 16.718], [10.459, 6.66, 23.718], [3.459, 1.41, 23.724], [1.709, 4.163, 21.96], [6.949, 9.396, 18.554], [3.668, 9.719, 18.007], [8.71, 9.418, 21.958], [1.71, 1.437, 21.77], [8.711, 6.689, 21.764], [8.708, 2.697, 23.345], [10.459, 9.102, 23.776], [8.743, 1.559, 19.52], [6.955, 3.848, 23.771], [5.205, 1.435, 21.764], [6.959, 1.408, 23.715], [8.746, 6.891, 19.605], [1.76, 6.784, 19.688], [5.208, 6.686, 21.767], [4.791, 1.495, 13.96], [5.206, 2.698, 23.345], [8.707, 4.167, 21.957], [8.714, 1.438, 21.762], [10.458, 5.283, 22.25], [1.711, 6.685, 21.767], [6.958, 0.032, 22.249], [8.417, 0.31, 17.866], [3.458, 3.851, 23.778], [10.456, 5.495, 20.156], [6.957, 5.284, 22.25], [3.458, 0.033, 22.256], [10.313, 0.212, 20.115], [4.789, 3.228, 18.583], [3.339, 7.181, 15.65], [5.642, 5.808, 18.056], [3.639, 2.06, 16.582], [1.711, 9.412, 21.958], [8.709, 7.95, 23.346], [8.464, 8.187, 17.938], [3.458, 6.658, 23.722], [10.458, 1.409, 23.722], [5.206, 4.165, 21.956], [3.214, 8.121, 19.272], [6.959, 9.1, 23.775], [6.997, 0.246, 20.128], [5.425, 0.378, 18.099], [8.765, 3.015, 17.916], [2.102, 2.959, 18.481], [9.063, 5.299, 14.814], [9.042, 2.473, 14.975], [5.298, 5.911, 15.955], [3.344, 0.994, 15.143], [5.288, 8.382, 18.002], [6.74, 7.179, 14.984], [8.939, 7.451, 14.635], [6.905, 4.225, 16.365], [9.428, 9.505, 15.639], [0.362, 7.421, 16.408], [8.12, 5.79, 11.734], [1.735, 1.378, 14.606], [1.517, 10.264, 18.085], [8.772, 4.016, 15.95], [5.08, 10.102, 12.163], [0.602, 3.094, 13.953], [8.131, 0.612, 15.617], [7.034, 2.736, 19.779], [2.064, 5.504, 12.31], [5.996, 8.086, 13.149], [1.458, 7.08, 13.961]]}, "structure_after_r2SCAN": {"cell_angstrom": [10.5, 10.5, 29.0], "elements": "O O O O O O O O O Si O O Si Si O Si Si Si O O O O O O O Si O O O O O Si O O O O O O O O O O Si Si Si O Si O O O Si O O O Si Si O O Si Si Si O Si O Si Si O O Si O Si Si O Hf O O Hf Hf Hf O O Hf Hf O O O O Hf O O O O Hf Hf Hf Hf Hf O O O O Hf Hf O O O Hf O Hf O O O Hf Hf O O Hf O O Hf O Hf O O O Hf Hf O O O O O O Hf O O O O O O O O O O O O Sm Ti O O Sm O O O O O O Ti O Sm Sm O Sm Sm O", "tags": "011011101101010001010010001001110010000111001101111111010001000001001111211122121221111211221111112221122222122211212222221212211111221222121111111111111111111111111", "positions_angstrom": [[2.528, 2.356, 7.76], [3.274, 8.832, 10.564], [9.065, 0.533, 10.562], [9.384, 2.866, 5.488], [2.425, 3.206, 12.096], [8.778, 3.032, 11.643], [4.036, 6.626, 13.377], [5.701, 1.542, 8.146], [4.105, 2.059, 10.278], [1.875, 8.177, 9.878], [9.777, 0.232, 5.757], [1.449, 6.988, 10.822], [1.121, 2.605, 8.534], [8.032, 1.644, 11.215], [4.651, 5.591, 5.218], [5.046, 5.304, 8.372], [5.757, 1.38, 6.533], [9.78, 9.702, 9.799], [10.267, 6.33, 7.573], [7.274, 1.138, 12.596], [6.161, 8.542, 7.875], [0.676, 4.146, 8.378], [3.244, 9.045, 13.332], [8.3, 8.687, 6.206], [2.06, 7.514, 8.358], [2.782, 2.344, 6.142], [-0.006, 4.74, 12.299], [6.246, 7.569, 5.432], [6.214, 5.723, 7.34], [0.906, 9.52, 9.878], [2.569, 0.597, 11.793], [9.162, 4.643, 11.414], [2.756, 3.814, 5.454], [6.211, 10.37, 6.058], [6.789, 2.033, 10.296], [10.495, 1.789, 7.693], [9.468, 9.701, 8.212], [2.093, 6.323, 6.049], [4.251, 1.66, 5.92], [6.436, 8.16, 10.756], [1.378, 2.093, 10.026], [7.694, 6.813, 9.365], [6.706, 8.83, 6.378], [8.045, 3.649, 6.074], [3.462, 9.78, 11.854], [3.444, 9.889, 15.945], [3.29, 5.213, 6.036], [1.875, 4.617, 14.395], [9.265, 8.363, 10.49], [4.935, 6.622, 9.298], [3.338, 3.263, 17.536], [5.469, 4.015, 9.243], [6.349, 10.066, 14.322], [8.079, 8.091, 12.592], [1.117, 7.121, 7.087], [5.835, 0.611, 13.176], [1.428, 1.684, 5.493], [7.371, 4.934, 5.246], [9.78, 4.975, 8.339], [2.662, 2.04, 11.041], [6.162, 5.963, 5.735], [6.855, 2.518, 6.097], [9.676, 9.382, 6.641], [8.59, 4.231, 7.514], [10.389, 1.69, 6.061], [6.282, 7.572, 9.197], [3.717, 4.89, 7.566], [0.492, 8.458, 6.396], [2.921, 7.612, 14.134], [9.41, 4.905, 9.867], [5.467, 2.414, 9.473], [8.037, 7.411, 10.994], [3.336, 9.022, 23.682], [-0.05, 4.116, 18.405], [8.661, 5.334, 18.073], [6.883, 5.406, 20.033], [1.587, 2.621, 23.252], [1.588, 7.87, 23.25], [6.887, 4.203, 18.353], [6.839, 6.581, 23.619], [3.389, 5.616, 20.06], [3.336, 5.206, 22.152], [5.088, 7.87, 23.251], [-0.052, 7.876, 19.245], [0.141, 4.106, 16.375], [3.365, 0.462, 19.779], [6.821, 7.911, 19.91], [10.341, -0.043, 22.151], [1.357, 5.602, 18.038], [10.373, 2.557, 19.69], [10.335, 3.772, 23.676], [5.086, 9.337, 21.862], [1.384, 1.14, 19.477], [5.24, 1.515, 19.574], [4.993, 6.815, 19.471], [10.202, 8.948, 17.414], [1.58, 5.774, 15.966], [3.292, 4.626, 16.689], [10.338, 6.582, 23.618], [3.339, 1.332, 23.624], [1.588, 4.086, 21.86], [6.845, 9.287, 18.492], [3.578, 9.654, 17.872], [8.59, 9.341, 21.858], [1.59, 1.359, 21.67], [8.591, 6.612, 21.664], [8.587, 2.619, 23.245], [10.338, 9.024, 23.676], [8.637, 1.478, 19.452], [6.835, 3.77, 23.672], [5.084, 1.358, 21.664], [6.839, 1.331, 23.615], [8.628, 6.788, 19.5], [1.64, 6.738, 19.603], [5.087, 6.609, 21.667], [4.751, 1.572, 13.855], [5.086, 2.62, 23.246], [8.587, 4.089, 21.857], [8.593, 1.361, 21.662], [10.337, 5.206, 22.15], [1.59, 6.608, 21.667], [6.838, -0.046, 22.15], [8.378, 0.174, 17.867], [3.338, 3.773, 23.678], [10.32, 5.413, 20.066], [6.836, 5.206, 22.15], [3.338, -0.045, 22.156], [10.218, 0.123, 20.024], [4.664, 3.167, 18.537], [3.216, 7.19, 15.702], [5.55, 5.723, 17.928], [3.565, 2.02, 16.531], [1.59, 9.334, 21.858], [8.589, 7.872, 23.247], [8.349, 8.076, 17.862], [3.337, 6.581, 23.622], [10.338, 1.331, 23.622], [5.085, 4.087, 21.856], [3.087, 8.039, 19.129], [6.838, 9.022, 23.675], [6.87, 0.159, 20.047], [5.353, 0.31, 17.983], [8.673, 2.898, 17.838], [1.978, 2.884, 18.406], [9.029, 5.22, 14.722], [8.98, 2.442, 14.9], [5.236, 5.769, 15.725], [3.334, 0.99, 15.061], [5.18, 8.311, 17.921], [6.769, 7.152, 14.912], [9.042, 7.44, 14.492], [6.827, 4.074, 16.27], [9.366, 9.52, 15.608], [0.284, 7.402, 16.389], [8.11, 5.85, 11.734], [1.72, 1.264, 14.517], [1.426, 10.2, 17.981], [8.709, 3.973, 15.876], [5.063, 10.199, 12.02], [0.523, 3.029, 13.852], [7.96, 0.631, 15.613], [6.92, 2.643, 19.674], [2.137, 5.48, 12.231], [5.924, 8.09, 13.093], [1.404, 7.126, 13.917]]}, "notes_on_the_results": {"known_limit": "Where our DFT code holds a lanthanide's 4f shell in the core, it uses pslibrary's PAW files with an added f projector. That projector was set by agreement with VASP, so a repeat in VASP isn't wholly independent. "}, "run_times": ["melt and quench of 2 cells with the learned potential PET-MAD, 64 runs (165 atoms): 2,816 to 5,030 s each on 4 vCPUs (AMD EPYC, Intel Xeon).", "r²SCAN relaxation in our DFT code, 128 runs (165 atoms): 167 to 1,316 s each on 16 vCPUs (AMD EPYC, Intel Xeon).", "HSE06 single point in our DFT code, 4 runs (165 atoms): 504 to 948 s each on 16 vCPUs (AMD EPYC, Intel Xeon)."]}